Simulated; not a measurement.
{"formula": "CsTl2MnBr5", "space_group": "I4/mcm", "property": "orbital make-up of the electronic states", "method": {"name": "r²SCAN+U+rVV10 (U = 1.7 eV on Mn), with Löwdin's projections of the states", "program": "our DFT code", "known_error": "In our tests on eleven compounds of Cr to Ni, VASP's U, which acts on other orbitals than our DFT code's, gave the d states 1 to 9 points more of the valence edge, in one made the lowest empty state another band's, and moved the d states' centre up by up to 0.4 eV and the anion's p down by up to 0.6 in the five where those were compared, while another choice of orbitals often changes a share by 10 to 60% of itself."}, "notes": ["Our DFT code projects the states on free atoms' orbitals, made orthogonal by Löwdin's method, and our own script averages over energy, so counts and shares are approximate.", "A shell's centre is the mean energy of the middle 80% of its filled states, over all its element's atoms, and its marks are the means around their 10% and 90% points. Its count includes its share of the bonds, so a formally empty shell has one too.", "Energies are from the valence-band top, and states are counted down to −12 eV, or −17 for Cs 5p, Tl 6s, Tl 6p and Br 4p. A shell may have gaps between its marks, so its centre is a mean and needn't be a level. Weight in a distant band can pull a mark far out, and the centre too.", "The U lowers the filled states of the shell that it acts on and raises the empty ones, so these figures depend on its size.", "The shares of the highest filled and the lowest empty state are means over any states that are degenerate with them. Those within 0.3 eV can differ, since a flatter band nearby can outweigh that state.", "The rest of the states lies in shells that aren't named, such as most elements' outer s, or in no orbital, as between the atoms. Most metals' empty p shells aren't projected on, so their neighbours' counts and shares take in part of that weight.", "The empty d shell of Cs isn't projected on, so the other atoms' shares take in part of that weight.", "These states are calculated without spin–orbit coupling, which would split Br 4p, Cs 5p and Tl 6p.", "The remaining notes are on the crystal's structure and ground state.", "In our tests on five chlorides and bromides, the gap in r²SCAN with a U was up to 1.5 eV too narrow.", "With spin–orbit coupling a gap in r²SCAN+U+rVV10 is usually too narrow, so it needn't be nearer the real one than the gap without.", "r²SCAN+U+rVV10 can choose the wrong magnetic order, or give one to a crystal that really has none."], "structure": {"cell": {"a": 8.842, "c": 15.357}, "sites": [["Cs", "4a", 0, 0, 0.25], ["Tl", "8h", 0.1552, 0.6552, 0], ["Mn", "4b", 0, 0.5, 0.25], ["Br", "4c", 0, 0, 0], ["Br", "16l", 0.1548, 0.6548, 0.353]], "relaxed_in": "r²SCAN+U+rVV10 (U = 1.7 eV on Mn)", "starting_structure": "a calculated one from the Alexandria database"}, "values": {"filled_shells": {"Cs 5p": {"electrons_per_atom": 6.0, "centre_eV": -6.86, "lower_mark_eV": -6.9, "upper_mark_eV": -6.6}, "Tl 6s": {"electrons_per_atom": 1.9, "centre_eV": -3.47, "lower_mark_eV": -4.8, "upper_mark_eV": -0.4}, "Tl 6p": {"electrons_per_atom": 0.8, "centre_eV": null, "lower_mark_eV": null, "upper_mark_eV": -0.8}, "Mn 3d": {"electrons_per_atom": 5.2, "centre_eV": -3.24, "lower_mark_eV": -4.1, "upper_mark_eV": -1.0}, "Br 4p": {"electrons_per_atom": 5.5, "centre_eV": -1.65, "lower_mark_eV": -3.6, "upper_mark_eV": -0.4}}, "shares_within_0.3_eV_of_the_valence_band_top_percent": {"Br 4p": 76, "Tl 6s": 18, "Tl 6p": 3, "Mn 3d": 2, "the rest": 1}, "shares_within_0.3_eV_of_the_conduction_band_bottom_percent": {"Tl 6p": 50, "Mn 3d": 24, "Br 4p": 7, "Tl 6s": 1, "the rest": 18}, "shares_of_the_highest_filled_state_percent": {"Br 4p": 75, "Tl 6s": 23, "Tl 6p": 1, "the rest": 1}, "shares_of_the_lowest_empty_state_percent": {"Tl 6p": 53, "Mn 3d": 12, "Br 4p": 9, "the rest": 26}}, "ground_state": {"method": "r²SCAN+U+rVV10", "program": "our DFT code", "energy_above_hull_meV_per_atom": 23, "magnetic_order": "antiferromagnetic"}, "notes_on_the_results": {"notes": ["Part of Tl 6p lies far down, among the s bands, which pull its lower mark down to −14.0 eV, and can pull its centre too, which comes out at −4.12 eV, so neither is given as a value.", "The highest energy at which Cs 5p holds most of the states is −6.69 eV, and the next band begins 1.75 eV above that."]}, "run_times": {"this_property": ["Our DFT code, r²SCAN+U+rVV10 single point with density of states (18 atoms, 4×4×4 k-mesh, 8×8×8 k-mesh for the density of states, spin-polarised): 80 s on 16 vCPUs (AMD EPYC)."]}}